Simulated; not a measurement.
{"material": "amorphous Zr₀.₆Nb₀.₄O₂.₂ on 4H-SiC", "family": "amorphous insulators on GaN and silicon carbide", "design": {"channel": "4H-SiC", "host": "Zr", "guest": "Nb", "share": 0.4, "nitrogen": 0}, "what": "one periodic stack of amorphous Zr₀.₆Nb₀.₄O₂.₂ and 4H-SiC(0001), with two interfaces", "formula": "Nb12Zr18C120H24O78Si120", "method": "Quenched from the melt with the learned potential PET-MAD, and partly relaxed in r²SCAN with the channel's inner planes held. The barriers use this stack's line-up, HSE06 edges for the channel, and dielectric-dependent PBE0 edges for the vibrating glass. The channel is two mirrored halves, whose backs are capped with hydrogen and face each other across a gap.", "check_against_measurements": {"summary": "Barriers for holes were compared with 18 photoemission values from three groups, mostly of simple oxides on GaN. A change of insulator within one group's values was 0.63 eV off, against 1.03 eV for predicting no change, but among the metal oxides alone it was hardly better than predicting no change. Barriers for electrons failed the same check (1.6 eV off, no better than no change), and oxynitrides, the interface's own dipole and the other properties are unchecked.", "properties": {"barrier for holes": {"bar": "missed, with an error in a change of 0.63 eV, where 0.5 was allowed and predicting no change gives 1.03", "least_change_taken_as_resolved": "0.65 eV"}}, "failed": {"barrier for electrons": "an error in a change of 1.63 eV, against a bar of 0.50 and 1.60 for predicting no change"}}, "known_limit": "Against 12 measured cases on GaN and SiC, ten of this method's conduction edges were within about 0.8 eV, as often high as low. MgO's was about 3 eV too low, and that of an oxide of Al and Ti 1.5 eV too high. So a change in the barrier for electrons between insulators was no better than predicting none.", "caveats": ["By our own rule, a cell is partly crystallised if its cations' strongest Bragg peak is over half a perfect crystal's. Glassy ones have 0.15 to 0.4 of it, and some lie between.", "The hybrid's gaps of these glasses can miss those of real films by about 2 eV either way. Silica's is 9.9 eV against a measured 8.9 (Afanas'ev and Stesmans, 2000), and MgO's barriers on GaN are 2.3 eV for holes and 0.1 for electrons, against a measured 1.2 and 2.8 (Supardan and colleagues, 2019)."], "quench_ps": 13.8, "partly_crystallised": false, "strongest_bragg_peak_of_the_cations": 0.313, "barriers_ev": {"electrons": -0.228, "holes": 2.342}, "r2scan_gap_at_one_k_point_ev": 1.687, "largest_force_left_ev_angstrom": 0.145, "structure_from_learned_potential": {"lattice_angstrom": [[9.228, 5.328, 0.0], [-9.228, 5.328, 0.0], [0.0, 0.0, 45.557]], "sites_fractional": [["Si", 0.0007, 0.5073, 0.602], ["Si", 0.1703, 0.8412, 0.6009], ["Si", 0.998, 0.0043, 0.6026], ["Si", 0.1639, 0.3371, 0.6023], ["Si", 0.3337, 0.6697, 0.602], ["Si", 0.3356, 0.1695, 0.6026], ["Si", 0.498, 0.4989, 0.6027], ["Si", 0.6634, 0.8371, 0.6026], ["Si", 0.5005, 0.0047, 0.6005], ["Si", 0.6677, 0.3363, 0.6003], ["Si", 0.8302, 0.6683, 0.6009], ["Si", 0.8315, 0.1711, 0.6001], ["C", 0.1679, 0.6721, 0.5879], ["C", 0.3335, 0.0042, 0.5871], ["C", 0.1674, 0.1705, 0.589], ["C", 0.3332, 0.5015, 0.5886], ["C", 0.499, 0.8359, 0.5878], ["C", 0.5001, 0.3355, 0.5876], ["C", 0.6632, 0.6688, 0.5888], ["C", 0.8309, 0.0014, 0.5878], ["C", 0.6659, 0.1704, 0.5867], ["C", 0.8337, 0.5033, 0.5874], ["C", 0.9997, 0.8368, 0.5884], ["C", 0.0003, 0.3397, 0.5876], ["Si", 0.167, 0.6676, 0.5464], ["Si", 0.3331, 0.0007, 0.5461], ["Si", 0.1668, 0.1674, 0.547], ["Si", 0.3333, 0.4999, 0.5468], ["Si", 0.4999, 0.8336, 0.5464], ["Si", 0.4996, 0.3335, 0.5464], ["Si", 0.6657, 0.667, 0.5468], ["Si", 0.8327, 0.9997, 0.5465], ["Si", 0.6664, 0.1673, 0.5458], ["Si", 0.8336, 0.5003, 0.5462], ["Si", 0.0001, 0.8342, 0.5466], ["Si", 0.0003, 0.3348, 0.5464], ["C", 0.1667, 0.5, 0.5326], ["C", 0.3333, 0.8333, 0.5326], ["C", 0.1667, 1.0, 0.5326], ["C", 0.3333, 0.3333, 0.5326], ["C", 0.5, 0.6667, 0.5326], ["C", 0.5, 0.1667, 0.5326], ["C", 0.6667, 0.5, 0.5326], ["C", 0.8333, 0.8333, 0.5326], ["C", 0.6667, 1.0, 0.5326], ["C", 0.8333, 0.3333, 0.5326], ["C", 0.0, 0.6667, 0.5326], ["C", 0.0, 0.1667, 0.5326], ["Si", 0.1667, 0.5, 0.491], ["Si", 0.3333, 0.8333, 0.491], ["Si", 0.1667, 1.0, 0.491], ["Si", 0.3333, 0.3333, 0.491], ["Si", 0.5, 0.6667, 0.491], ["Si", 0.5, 0.1667, 0.491], ["Si", 0.6667, 0.5, 0.491], ["Si", 0.8333, 0.8333, 0.491], ["Si", 0.6667, 1.0, 0.491], ["Si", 0.8333, 0.3333, 0.491], ["Si", 0.0, 0.6667, 0.491], ["Si", 0.0, 0.1667, 0.491], ["C", 0.1667, 0.6667, 0.4772], ["C", 0.3333, 0.0, 0.4772], ["C", 0.1667, 0.1667, 0.4772], ["C", 0.3333, 0.5, 0.4772], ["C", 0.5, 0.8333, 0.4772], ["C", 0.5, 0.3333, 0.4772], ["C", 0.6667, 0.6667, 0.4772], ["C", 0.8333, 0.0, 0.4772], ["C", 0.6667, 0.1667, 0.4772], ["C", 0.8333, 0.5, 0.4772], ["C", 0.0, 0.8333, 0.4772], ["C", 0.0, 0.3333, 0.4772], ["Si", 0.1667, 0.6667, 0.4357], ["Si", 0.3333, 0.0, 0.4357], ["Si", 0.1667, 0.1667, 0.4357], ["Si", 0.3333, 0.5, 0.4357], ["Si", 0.5, 0.8333, 0.4357], ["Si", 0.5, 0.3333, 0.4357], ["Si", 0.6667, 0.6667, 0.4357], ["Si", 0.8333, 0.0, 0.4357], ["Si", 0.6667, 0.1667, 0.4357], ["Si", 0.8333, 0.5, 0.4357], ["Si", 0.0, 0.8333, 0.4357], ["Si", 0.0, 0.3333, 0.4357], ["C", 1.0, 0.5, 0.422], ["C", 0.1667, 0.8333, 0.422], ["C", 0.0, 0.0, 0.422], ["C", 0.1667, 0.3333, 0.422], ["C", 0.3333, 0.6667, 0.422], ["C", 0.3333, 0.1667, 0.422], ["C", 0.5, 0.5, 0.422], ["C", 0.6667, 0.8333, 0.422], ["C", 0.5, 1.0, 0.422], ["C", 0.6667, 0.3333, 0.422], ["C", 0.8333, 0.6667, 0.422], ["C", 0.8333, 0.1667, 0.422], ["Si", 1.0, 0.5, 0.3805], ["Si", 0.1667, 0.8333, 0.3805], ["Si", 0.0, 0.0, 0.3805], ["Si", 0.1667, 0.3333, 0.3805], ["Si", 0.3333, 0.6667, 0.3805], ["Si", 0.3333, 0.1667, 0.3805], ["Si", 0.5, 0.5, 0.3805], ["Si", 0.6667, 0.8333, 0.3805], ["Si", 0.5, 1.0, 0.3805], ["Si", 0.6667, 0.3333, 0.3805], ["Si", 0.8333, 0.6667, 0.3805], ["Si", 0.8333, 0.1667, 0.3805], ["C", 0.1667, 0.6667, 0.3666], ["C", 0.3333, 0.0, 0.3666], ["C", 0.1667, 0.1667, 0.3666], ["C", 0.3333, 0.5, 0.3666], ["C", 0.5, 0.8333, 0.3666], ["C", 0.5, 0.3333, 0.3666], ["C", 0.6667, 0.6667, 0.3666], ["C", 0.8333, 0.0, 0.3666], ["C", 0.6667, 0.1667, 0.3666], ["C", 0.8333, 0.5, 0.3666], ["C", 0.0, 0.8333, 0.3666], ["C", 0.0, 0.3333, 0.3666], ["H", 0.1667, 0.6667, 0.3431], ["H", 0.3333, 0.0, 0.3431], ["H", 0.1667, 0.1667, 0.3431], ["H", 0.3333, 0.5, 0.3431], ["H", 0.5, 0.8333, 0.3431], ["H", 0.5, 0.3333, 0.3431], ["H", 0.6667, 0.6667, 0.3431], ["H", 0.8333, 0.0, 0.3431], ["H", 0.6667, 0.1667, 0.3431], ["H", 0.8333, 0.5, 0.3431], ["H", 0.0, 0.8333, 0.3431], ["H", 0.0, 0.3333, 0.3431], ["Si", 0.0002, 0.5013, 0.0011], ["Si", 0.171, 0.8351, 0.9996], ["Si", 0.001, 0.0004, 0.9991], ["Si", 0.1666, 0.3355, 0.0006], ["Si", 0.3336, 0.6668, 0.9999], ["Si", 0.3358, 0.1711, 0.9988], ["Si", 0.4993, 0.5012, 0.0015], ["Si", 0.6666, 0.8317, 0.9981], ["Si", 0.5071, 0.0062, 0.9983], ["Si", 0.6661, 0.3366, 0.0007], ["Si", 0.8337, 0.6671, 0.0002], ["Si", 0.8392, 0.1727, 0.0003], ["C", 0.1687, 0.6686, 0.0138], ["C", 0.3373, 0.0037, 0.0124], ["C", 0.1672, 0.167, 0.0129], ["C", 0.3337, 0.5018, 0.0145], ["C", 0.502, 0.8354, 0.0123], ["C", 0.4999, 0.3352, 0.0144], ["C", 0.6673, 0.6685, 0.0139], ["C", 0.8329, 0.9999, 0.0124], ["C", 0.6703, 0.171, 0.0139], ["C", 0.8333, 0.5016, 0.014], ["C", 0.0028, 0.8346, 0.0133], ["C", 0.0019, 0.336, 0.0151], ["Si", 0.1672, 0.6671, 0.0552], ["Si", 0.3342, 0.0008, 0.0545], ["Si", 0.1667, 0.1664, 0.0548], ["Si", 0.3332, 0.5004, 0.0555], ["Si", 0.5007, 0.8339, 0.0545], ["Si", 0.4998, 0.3334, 0.0555], ["Si", 0.6668, 0.6674, 0.0552], ["Si", 0.8328, 0.9996, 0.0546], ["Si", 0.6672, 0.1673, 0.0551], ["Si", 0.8331, 0.5001, 0.0554], ["Si", 0.0008, 0.8337, 0.0549], ["Si", 0.0002, 0.3336, 0.0557], ["C", 0.1667, 0.5, 0.069], ["C", 0.3333, 0.8333, 0.069], ["C", 0.1667, 1.0, 0.069], ["C", 0.3333, 0.3333, 0.069], ["C", 0.5, 0.6667, 0.069], ["C", 0.5, 0.1667, 0.069], ["C", 0.6667, 0.5, 0.069], ["C", 0.8333, 0.8333, 0.069], ["C", 0.6667, 1.0, 0.069], ["C", 0.8333, 0.3333, 0.069], ["C", 0.0, 0.6667, 0.069], ["C", 0.0, 0.1667, 0.069], ["Si", 0.1667, 0.5, 0.1105], ["Si", 0.3333, 0.8333, 0.1105], ["Si", 0.1667, 1.0, 0.1105], ["Si", 0.3333, 0.3333, 0.1105], ["Si", 0.5, 0.6667, 0.1105], ["Si", 0.5, 0.1667, 0.1105], ["Si", 0.6667, 0.5, 0.1105], ["Si", 0.8333, 0.8333, 0.1105], ["Si", 0.6667, 1.0, 0.1105], ["Si", 0.8333, 0.3333, 0.1105], ["Si", 0.0, 0.6667, 0.1105], ["Si", 0.0, 0.1667, 0.1105], ["C", 0.1667, 0.6667, 0.1244], ["C", 0.3333, 0.0, 0.1244], ["C", 0.1667, 0.1667, 0.1244], ["C", 0.3333, 0.5, 0.1244], ["C", 0.5, 0.8333, 0.1244], ["C", 0.5, 0.3333, 0.1244], ["C", 0.6667, 0.6667, 0.1244], ["C", 0.8333, 0.0, 0.1244], ["C", 0.6667, 0.1667, 0.1244], ["C", 0.8333, 0.5, 0.1244], ["C", 0.0, 0.8333, 0.1244], ["C", 0.0, 0.3333, 0.1244], ["Si", 0.1667, 0.6667, 0.1658], ["Si", 0.3333, 0.0, 0.1658], ["Si", 0.1667, 0.1667, 0.1658], ["Si", 0.3333, 0.5, 0.1658], ["Si", 0.5, 0.8333, 0.1658], ["Si", 0.5, 0.3333, 0.1658], ["Si", 0.6667, 0.6667, 0.1658], ["Si", 0.8333, 0.0, 0.1658], ["Si", 0.6667, 0.1667, 0.1658], ["Si", 0.8333, 0.5, 0.1658], ["Si", 0.0, 0.8333, 0.1658], ["Si", 0.0, 0.3333, 0.1658], ["C", 1.0, 0.5, 0.1795], ["C", 0.1667, 0.8333, 0.1795], ["C", 0.0, 0.0, 0.1795], ["C", 0.1667, 0.3333, 0.1795], ["C", 0.3333, 0.6667, 0.1795], ["C", 0.3333, 0.1667, 0.1795], ["C", 0.5, 0.5, 0.1795], ["C", 0.6667, 0.8333, 0.1795], ["C", 0.5, 1.0, 0.1795], ["C", 0.6667, 0.3333, 0.1795], ["C", 0.8333, 0.6667, 0.1795], ["C", 0.8333, 0.1667, 0.1795], ["Si", 1.0, 0.5, 0.2211], ["Si", 0.1667, 0.8333, 0.2211], ["Si", 0.0, 0.0, 0.2211], ["Si", 0.1667, 0.3333, 0.2211], ["Si", 0.3333, 0.6667, 0.2211], ["Si", 0.3333, 0.1667, 0.2211], ["Si", 0.5, 0.5, 0.2211], ["Si", 0.6667, 0.8333, 0.2211], ["Si", 0.5, 1.0, 0.2211], ["Si", 0.6667, 0.3333, 0.2211], ["Si", 0.8333, 0.6667, 0.2211], ["Si", 0.8333, 0.1667, 0.2211], ["C", 0.1667, 0.6667, 0.2349], ["C", 0.3333, 0.0, 0.2349], ["C", 0.1667, 0.1667, 0.2349], ["C", 0.3333, 0.5, 0.2349], ["C", 0.5, 0.8333, 0.2349], ["C", 0.5, 0.3333, 0.2349], ["C", 0.6667, 0.6667, 0.2349], ["C", 0.8333, 0.0, 0.2349], ["C", 0.6667, 0.1667, 0.2349], ["C", 0.8333, 0.5, 0.2349], ["C", 0.0, 0.8333, 0.2349], ["C", 0.0, 0.3333, 0.2349], ["H", 0.1667, 0.6667, 0.2584], ["H", 0.3333, 0.0, 0.2584], ["H", 0.1667, 0.1667, 0.2584], ["H", 0.3333, 0.5, 0.2584], ["H", 0.5, 0.8333, 0.2584], ["H", 0.5, 0.3333, 0.2584], ["H", 0.6667, 0.6667, 0.2584], ["H", 0.8333, 0.0, 0.2584], ["H", 0.6667, 0.1667, 0.2584], ["H", 0.8333, 0.5, 0.2584], ["H", 0.0, 0.8333, 0.2584], ["H", 0.0, 0.3333, 0.2584], ["O", 0.2222, 0.9439, 0.7033], ["Zr", 0.1073, 0.0308, 0.7274], ["Zr", 0.4811, 0.1215, 0.8767], ["O", 0.6546, 0.3356, 0.9642], ["O", 0.7077, 0.686, 0.7651], ["O", 0.6484, 0.8359, 0.6388], ["O", 0.3266, 0.0673, 0.844], ["O", 0.2972, 0.4881, 0.7964], ["Zr", 0.5962, 0.619, 0.8721], ["O", 0.8514, 0.1913, 0.9644], ["O", 0.1449, 0.3528, 0.8533], ["O", 0.0017, 0.5019, 0.9655], ["O", 0.672, 0.3466, 0.6369], ["O", 0.4235, 0.7907, 0.7979], ["Zr", 0.4869, 0.3419, 0.9349], ["Zr", 0.865, 0.8271, 0.9367], ["O", 0.7452, 0.9459, 0.7917], ["Zr", 0.9994, 0.7073, 0.6616], ["O", 0.0982, 0.4632, 0.7541], ["O", 0.4486, 0.885, 0.6849], ["O", 0.9931, 0.0145, 0.638], ["Nb", 0.7722, 0.0086, 0.7504], ["O", 0.7929, 0.5599, 0.8061], ["O", 0.9298, 0.5832, 0.7391], ["Nb", 0.1212, 0.7533, 0.7276], ["O", 0.2686, 0.7476, 0.7464], ["O", 0.6615, 0.8097, 0.9608], ["O", 0.8687, 0.3655, 0.7962], ["O", 0.1795, 0.2093, 0.7495], ["O", 0.0061, 0.7949, 0.9137], ["Nb", 0.3175, 0.3543, 0.8175], ["O", 0.4147, 0.4411, 0.8558], ["Zr", 0.1828, 0.5197, 0.6673], ["O", 0.7722, 0.6532, 0.8523], ["O", 0.1174, 0.6516, 0.6892], ["O", 0.9489, 0.7761, 0.6987], ["O", 0.6064, 0.5646, 0.9138], ["Nb", 0.8683, 0.3891, 0.7567], ["O", 0.1761, 0.8552, 0.6383], ["O", 0.1709, 0.1636, 0.814], ["O", 0.1617, 0.3435, 0.9654], ["O", 0.6302, 0.0487, 0.9036], ["Zr", 0.9625, 0.1575, 0.6636], ["Nb", 0.1754, 0.7952, 0.9227], ["O", 0.3383, 0.6607, 0.9636], ["Zr", 0.763, 0.6831, 0.7236], ["O", 0.6276, 0.7247, 0.7004], ["Nb", 0.6743, 0.9393, 0.8785], ["Zr", 0.2285, 0.6257, 0.7828], ["O", 0.3242, 0.9434, 0.9031], ["O", 0.478, 0.3581, 0.8022], ["O", 0.8132, 0.1039, 0.8556], ["O", 0.8313, 0.177, 0.6351], ["Zr", 0.7627, 0.7482, 0.8069], ["O", 0.3267, 0.6584, 0.6375], ["Zr", 0.3708, 0.0157, 0.6677], ["Nb", 0.5787, 0.9428, 0.814], ["O", 0.5924, 0.2646, 0.911], ["Zr", 0.696, 0.1923, 0.9391], ["O", 0.52, 0.9602, 0.8528], ["Nb", 0.6084, 0.8637, 0.6787], ["Nb", 0.954, 0.6344, 0.8352], ["O", 0.4986, 0.4802, 0.6389], ["Zr", 0.0804, 0.4225, 0.9361], ["O", 0.0524, 0.2551, 0.9048], ["O", 0.8804, 0.9288, 0.7342], ["O", 0.988, 0.9865, 0.9631], ["O", 0.3132, 0.4552, 0.9154], ["O", 0.8306, 0.6629, 0.6367], ["O", 0.6868, 0.5072, 0.693], ["O", 0.4989, 0.0119, 0.6357], ["O", 0.7913, 0.8836, 0.8988], ["O", 0.9411, 0.4814, 0.8558], ["O", 0.3536, 0.1682, 0.6383], ["Zr", 0.9415, 0.3024, 0.8712], ["O", 0.0974, 0.1544, 0.6957], ["O", 0.7776, 0.0284, 0.688], ["O", 0.9667, 0.8682, 0.8132], ["O", 0.8806, 0.3348, 0.9117], ["O", 0.0898, 0.8676, 0.7539], ["O", 0.8695, 0.2134, 0.7425], ["O", 0.1629, 0.6186, 0.9134], ["O", 0.6233, 0.2685, 0.8482], ["Zr", 0.6525, 0.3248, 0.806], ["O", 0.678, 0.3357, 0.7578], ["O", 0.1032, 0.0881, 0.872], ["O", 0.3502, 0.1927, 0.9631], ["O", 0.0107, 0.3422, 0.6883], ["O", 0.1827, 0.8334, 0.9635], ["O", 0.5342, 0.026, 0.963], ["O", 0.5948, 0.1054, 0.7977], ["O", 0.6409, 0.7997, 0.8407], ["O", 0.1466, 0.3412, 0.6384], ["O", 0.5992, 0.9228, 0.7365], ["Nb", 0.2296, 0.3035, 0.8862], ["O", 0.495, 0.5013, 0.9651], ["O", 0.8293, 0.6709, 0.9646], ["Zr", 0.4786, 0.6502, 0.9357], ["Zr", 0.1329, 0.3384, 0.724], ["O", 0.0789, 0.8037, 0.8562], ["O", 0.011, 0.5335, 0.6381], ["O", 0.2877, 0.4922, 0.7008], ["O", 0.0959, 0.6568, 0.8071], ["Nb", 0.5651, 0.3803, 0.6651], ["Nb", 0.1311, 0.9979, 0.8413], ["O", 0.4817, 0.2122, 0.6874], ["O", 0.3602, 0.2367, 0.8971], ["O", 0.5126, 0.7404, 0.8943]]}, "structure_after_r2scan": {"lattice_angstrom": [[9.228, 5.328, 0.0], [-9.228, 5.328, 0.0], [0.0, 0.0, 45.557]], "sites_fractional": [["Si", 0.0008, 0.5036, 0.6021], ["Si", 0.168, 0.8365, 0.6002], ["Si", 0.9967, 0.0014, 0.6022], ["Si", 0.1621, 0.3324, 0.602], ["Si", 0.3337, 0.6665, 0.6023], ["Si", 0.3344, 0.1666, 0.6015], ["Si", 0.4954, 0.4952, 0.6022], ["Si", 0.6641, 0.8342, 0.601], ["Si", 0.5001, 0.9993, 0.6012], ["Si", 0.6657, 0.3338, 0.6012], ["Si", 0.8324, 0.6673, 0.6017], ["Si", 0.8306, 0.1688, 0.6], ["C", 0.1677, 0.6687, 0.588], ["C", 0.3339, 0.0009, 0.5874], ["C", 0.1665, 0.1674, 0.5887], ["C", 0.3311, 0.4986, 0.5885], ["C", 0.4979, 0.8323, 0.5875], ["C", 0.4996, 0.3332, 0.5874], ["C", 0.6639, 0.6651, 0.589], ["C", 0.8311, 0.0003, 0.5873], ["C", 0.6638, 0.1675, 0.5874], ["C", 0.8328, 0.5004, 0.5883], ["C", 0.9991, 0.8349, 0.5881], ["C", 0.9993, 0.3365, 0.5875], ["Si", 0.1671, 0.6668, 0.5465], ["Si", 0.3335, 0.0002, 0.5461], ["Si", 0.1667, 0.1669, 0.5468], ["Si", 0.3329, 0.4995, 0.5467], ["Si", 0.4992, 0.8329, 0.5463], ["Si", 0.4999, 0.3332, 0.5462], ["Si", 0.666, 0.666, 0.5468], ["Si", 0.8329, 0.9998, 0.5462], ["Si", 0.6658, 0.1668, 0.5461], ["Si", 0.8333, 0.4997, 0.5465], ["Si", 0.9997, 0.8338, 0.5465], ["Si", 0.0002, 0.3344, 0.5463], ["C", 0.1667, 0.5, 0.5326], ["C", 0.3333, 0.8333, 0.5326], ["C", 0.1667, 1.0, 0.5326], ["C", 0.3333, 0.3333, 0.5326], ["C", 0.5, 0.6667, 0.5326], ["C", 0.5, 0.1667, 0.5326], ["C", 0.6667, 0.5, 0.5326], ["C", 0.8333, 0.8333, 0.5326], ["C", 0.6667, 1.0, 0.5326], ["C", 0.8333, 0.3333, 0.5326], ["C", 0.0, 0.6667, 0.5326], ["C", 0.0, 0.1667, 0.5326], ["Si", 0.1667, 0.5, 0.491], ["Si", 0.3333, 0.8333, 0.491], ["Si", 0.1667, 1.0, 0.491], ["Si", 0.3333, 0.3333, 0.491], ["Si", 0.5, 0.6667, 0.491], ["Si", 0.5, 0.1667, 0.491], ["Si", 0.6667, 0.5, 0.491], ["Si", 0.8333, 0.8333, 0.491], ["Si", 0.6667, 1.0, 0.491], ["Si", 0.8333, 0.3333, 0.491], ["Si", 0.0, 0.6667, 0.491], ["Si", 0.0, 0.1667, 0.491], ["C", 0.1667, 0.6667, 0.4772], ["C", 0.3333, 0.0, 0.4772], ["C", 0.1667, 0.1667, 0.4772], ["C", 0.3333, 0.5, 0.4772], ["C", 0.5, 0.8333, 0.4772], ["C", 0.5, 0.3333, 0.4772], ["C", 0.6667, 0.6667, 0.4772], ["C", 0.8333, 0.0, 0.4772], ["C", 0.6667, 0.1667, 0.4772], ["C", 0.8333, 0.5, 0.4772], ["C", 0.0, 0.8333, 0.4772], ["C", 0.0, 0.3333, 0.4772], ["Si", 0.1667, 0.6667, 0.4357], ["Si", 0.3333, 0.0, 0.4357], ["Si", 0.1667, 0.1667, 0.4357], ["Si", 0.3333, 0.5, 0.4357], ["Si", 0.5, 0.8333, 0.4357], ["Si", 0.5, 0.3333, 0.4357], ["Si", 0.6667, 0.6667, 0.4357], ["Si", 0.8333, 0.0, 0.4357], ["Si", 0.6667, 0.1667, 0.4357], ["Si", 0.8333, 0.5, 0.4357], ["Si", 0.0, 0.8333, 0.4357], ["Si", 0.0, 0.3333, 0.4357], ["C", 1.0, 0.5, 0.422], ["C", 0.1667, 0.8333, 0.422], ["C", 0.0, 0.0, 0.422], ["C", 0.1667, 0.3333, 0.422], ["C", 0.3333, 0.6667, 0.422], ["C", 0.3333, 0.1667, 0.422], ["C", 0.5, 0.5, 0.422], ["C", 0.6667, 0.8333, 0.422], ["C", 0.5, 1.0, 0.422], ["C", 0.6667, 0.3333, 0.422], ["C", 0.8333, 0.6667, 0.422], ["C", 0.8333, 0.1667, 0.422], ["Si", 1.0, 0.5, 0.3805], ["Si", 0.1667, 0.8333, 0.3805], ["Si", 0.0, 0.0, 0.3805], ["Si", 0.1667, 0.3333, 0.3805], ["Si", 0.3333, 0.6667, 0.3805], ["Si", 0.3333, 0.1667, 0.3805], ["Si", 0.5, 0.5, 0.3805], ["Si", 0.6667, 0.8333, 0.3805], ["Si", 0.5, 1.0, 0.3805], ["Si", 0.6667, 0.3333, 0.3805], ["Si", 0.8333, 0.6667, 0.3805], ["Si", 0.8333, 0.1667, 0.3805], ["C", 0.1667, 0.6667, 0.3666], ["C", 0.3333, 0.0, 0.3666], ["C", 0.1667, 0.1667, 0.3666], ["C", 0.3333, 0.5, 0.3666], ["C", 0.5, 0.8333, 0.3666], ["C", 0.5, 0.3333, 0.3666], ["C", 0.6667, 0.6667, 0.3666], ["C", 0.8333, 0.0, 0.3666], ["C", 0.6667, 0.1667, 0.3666], ["C", 0.8333, 0.5, 0.3666], ["C", 0.0, 0.8333, 0.3666], ["C", 0.0, 0.3333, 0.3666], ["H", 0.1667, 0.6667, 0.3431], ["H", 0.3333, 0.0, 0.3431], ["H", 0.1667, 0.1667, 0.3431], ["H", 0.3333, 0.5, 0.3431], ["H", 0.5, 0.8333, 0.3431], ["H", 0.5, 0.3333, 0.3431], ["H", 0.6667, 0.6667, 0.3431], ["H", 0.8333, 0.0, 0.3431], ["H", 0.6667, 0.1667, 0.3431], ["H", 0.8333, 0.5, 0.3431], ["H", 0.0, 0.8333, 0.3431], ["H", 0.0, 0.3333, 0.3431], ["Si", 0.9996, 0.5013, 0.0014], ["Si", 0.1698, 0.8318, 1.0], ["Si", 0.9979, 0.9946, 0.9982], ["Si", 0.167, 0.3333, 0.0001], ["Si", 0.3347, 0.6653, 0.0], ["Si", 0.3332, 0.1659, 0.9996], ["Si", 0.4999, 0.4975, 0.0016], ["Si", 0.6659, 0.8287, 0.9988], ["Si", 0.505, 0.001, 0.9993], ["Si", 0.6648, 0.3322, 0.0004], ["Si", 0.8335, 0.6637, 0.0011], ["Si", 0.8378, 0.1715, 0.0006], ["C", 0.1691, 0.6664, 0.014], ["C", 0.3362, 0.0004, 0.0128], ["C", 0.1647, 0.1637, 0.0124], ["C", 0.3339, 0.4991, 0.0141], ["C", 0.5016, 0.8326, 0.013], ["C", 0.4991, 0.3315, 0.0143], ["C", 0.6667, 0.6654, 0.0142], ["C", 0.8325, 0.9989, 0.012], ["C", 0.669, 0.1677, 0.014], ["C", 0.8315, 0.4974, 0.0143], ["C", 0.0023, 0.8321, 0.0135], ["C", 0.0024, 0.3349, 0.0147], ["Si", 0.1673, 0.6667, 0.0553], ["Si", 0.3339, 0.0002, 0.0548], ["Si", 0.1659, 0.1656, 0.0546], ["Si", 0.3331, 0.4998, 0.0554], ["Si", 0.5005, 0.8332, 0.0548], ["Si", 0.4998, 0.3328, 0.0555], ["Si", 0.6665, 0.6666, 0.0554], ["Si", 0.8328, 0.9995, 0.0545], ["Si", 0.6671, 0.167, 0.0553], ["Si", 0.8326, 0.4991, 0.0555], ["Si", 0.0008, 0.8334, 0.055], ["Si", 0.0004, 0.3335, 0.0556], ["C", 0.1667, 0.5, 0.069], ["C", 0.3333, 0.8333, 0.069], ["C", 0.1667, 1.0, 0.069], ["C", 0.3333, 0.3333, 0.069], ["C", 0.5, 0.6667, 0.069], ["C", 0.5, 0.1667, 0.069], ["C", 0.6667, 0.5, 0.069], ["C", 0.8333, 0.8333, 0.069], ["C", 0.6667, 1.0, 0.069], ["C", 0.8333, 0.3333, 0.069], ["C", 0.0, 0.6667, 0.069], ["C", 0.0, 0.1667, 0.069], ["Si", 0.1667, 0.5, 0.1105], ["Si", 0.3333, 0.8333, 0.1105], ["Si", 0.1667, 1.0, 0.1105], ["Si", 0.3333, 0.3333, 0.1105], ["Si", 0.5, 0.6667, 0.1105], ["Si", 0.5, 0.1667, 0.1105], ["Si", 0.6667, 0.5, 0.1105], ["Si", 0.8333, 0.8333, 0.1105], ["Si", 0.6667, 1.0, 0.1105], ["Si", 0.8333, 0.3333, 0.1105], ["Si", 0.0, 0.6667, 0.1105], ["Si", 0.0, 0.1667, 0.1105], ["C", 0.1667, 0.6667, 0.1244], ["C", 0.3333, 0.0, 0.1244], ["C", 0.1667, 0.1667, 0.1244], ["C", 0.3333, 0.5, 0.1244], ["C", 0.5, 0.8333, 0.1244], ["C", 0.5, 0.3333, 0.1244], ["C", 0.6667, 0.6667, 0.1244], ["C", 0.8333, 0.0, 0.1244], ["C", 0.6667, 0.1667, 0.1244], ["C", 0.8333, 0.5, 0.1244], ["C", 0.0, 0.8333, 0.1244], ["C", 0.0, 0.3333, 0.1244], ["Si", 0.1667, 0.6667, 0.1658], ["Si", 0.3333, 0.0, 0.1658], ["Si", 0.1667, 0.1667, 0.1658], ["Si", 0.3333, 0.5, 0.1658], ["Si", 0.5, 0.8333, 0.1658], ["Si", 0.5, 0.3333, 0.1658], ["Si", 0.6667, 0.6667, 0.1658], ["Si", 0.8333, 0.0, 0.1658], ["Si", 0.6667, 0.1667, 0.1658], ["Si", 0.8333, 0.5, 0.1658], ["Si", 0.0, 0.8333, 0.1658], ["Si", 0.0, 0.3333, 0.1658], ["C", 1.0, 0.5, 0.1795], ["C", 0.1667, 0.8333, 0.1795], ["C", 0.0, 0.0, 0.1795], ["C", 0.1667, 0.3333, 0.1795], ["C", 0.3333, 0.6667, 0.1795], ["C", 0.3333, 0.1667, 0.1795], ["C", 0.5, 0.5, 0.1795], ["C", 0.6667, 0.8333, 0.1795], ["C", 0.5, 1.0, 0.1795], ["C", 0.6667, 0.3333, 0.1795], ["C", 0.8333, 0.6667, 0.1795], ["C", 0.8333, 0.1667, 0.1795], ["Si", 1.0, 0.5, 0.2211], ["Si", 0.1667, 0.8333, 0.2211], ["Si", 0.0, 0.0, 0.2211], ["Si", 0.1667, 0.3333, 0.2211], ["Si", 0.3333, 0.6667, 0.2211], ["Si", 0.3333, 0.1667, 0.2211], ["Si", 0.5, 0.5, 0.2211], ["Si", 0.6667, 0.8333, 0.2211], ["Si", 0.5, 1.0, 0.2211], ["Si", 0.6667, 0.3333, 0.2211], ["Si", 0.8333, 0.6667, 0.2211], ["Si", 0.8333, 0.1667, 0.2211], ["C", 0.1667, 0.6667, 0.2349], ["C", 0.3333, 0.0, 0.2349], ["C", 0.1667, 0.1667, 0.2349], ["C", 0.3333, 0.5, 0.2349], ["C", 0.5, 0.8333, 0.2349], ["C", 0.5, 0.3333, 0.2349], ["C", 0.6667, 0.6667, 0.2349], ["C", 0.8333, 0.0, 0.2349], ["C", 0.6667, 0.1667, 0.2349], ["C", 0.8333, 0.5, 0.2349], ["C", 0.0, 0.8333, 0.2349], ["C", 0.0, 0.3333, 0.2349], ["H", 0.1667, 0.6667, 0.2584], ["H", 0.3333, 0.0, 0.2584], ["H", 0.1667, 0.1667, 0.2584], ["H", 0.3333, 0.5, 0.2584], ["H", 0.5, 0.8333, 0.2584], ["H", 0.5, 0.3333, 0.2584], ["H", 0.6667, 0.6667, 0.2584], ["H", 0.8333, 0.0, 0.2584], ["H", 0.6667, 0.1667, 0.2584], ["H", 0.8333, 0.5, 0.2584], ["H", 0.0, 0.8333, 0.2584], ["H", 0.0, 0.3333, 0.2584], ["O", 0.1654, 0.8882, 0.6946], ["Zr", 0.0955, 0.9946, 0.7243], ["Zr", 0.4654, 0.088, 0.8777], ["O", 0.6484, 0.322, 0.9639], ["O", 0.6967, 0.6865, 0.7633], ["O", 0.6542, 0.834, 0.6368], ["O", 0.3058, 0.0279, 0.8451], ["O", 0.3027, 0.4581, 0.7946], ["Zr", 0.5825, 0.5889, 0.875], ["O", 0.8504, 0.1987, 0.9643], ["O", 0.1456, 0.3141, 0.8484], ["O", 0.9985, 0.5062, 0.9657], ["O", 0.6594, 0.3391, 0.6382], ["O", 0.4053, 0.7471, 0.8001], ["Zr", 0.4736, 0.3214, 0.9355], ["Zr", 0.8595, 0.8028, 0.9354], ["O", 0.734, 0.9121, 0.7964], ["Zr", 0.0053, 0.6932, 0.663], ["O", 0.0942, 0.4021, 0.757], ["O", 0.4306, 0.8765, 0.6877], ["O", 0.9889, 0.0106, 0.6377], ["Nb", 0.7582, 0.9436, 0.7536], ["O", 0.7761, 0.5228, 0.8057], ["O", 0.9474, 0.5282, 0.7466], ["Nb", 0.0918, 0.6963, 0.7287], ["O", 0.2506, 0.6993, 0.7461], ["O", 0.6586, 0.8029, 0.9619], ["O", 0.8563, 0.3139, 0.8006], ["O", 0.1891, 0.1735, 0.7466], ["O", 0.0042, 0.769, 0.9141], ["Nb", 0.301, 0.3122, 0.8152], ["O", 0.409, 0.3989, 0.8539], ["Zr", 0.1884, 0.5024, 0.6673], ["O", 0.7498, 0.6134, 0.8524], ["O", 0.1201, 0.6255, 0.6899], ["O", 0.9034, 0.6782, 0.7025], ["O", 0.6634, 0.6137, 0.9159], ["Nb", 0.8657, 0.3261, 0.7608], ["O", 0.1735, 0.8453, 0.6371], ["O", 0.1552, 0.118, 0.8111], ["O", 0.1629, 0.3421, 0.9643], ["O", 0.6052, 0.023, 0.9034], ["Zr", 0.9491, 0.143, 0.6637], ["Nb", 0.1668, 0.7607, 0.9249], ["O", 0.3469, 0.663, 0.9636], ["Zr", 0.7174, 0.6548, 0.719], ["O", 0.6065, 0.7228, 0.6953], ["Nb", 0.6674, 0.9203, 0.8794], ["Zr", 0.2155, 0.5851, 0.7823], ["O", 0.3121, 0.9001, 0.9035], ["O", 0.4624, 0.3143, 0.8007], ["O", 0.8047, 0.0859, 0.8561], ["O", 0.8299, 0.1763, 0.6351], ["Zr", 0.7413, 0.7095, 0.8084], ["O", 0.3317, 0.656, 0.6385], ["Zr", 0.3506, 0.9908, 0.6669], ["Nb", 0.559, 0.9072, 0.8146], ["O", 0.5824, 0.249, 0.9106], ["Zr", 0.6789, 0.1697, 0.938], ["O", 0.5066, 0.931, 0.8529], ["Nb", 0.588, 0.8616, 0.6737], ["Nb", 0.9401, 0.6011, 0.8343], ["O", 0.4831, 0.4682, 0.6383], ["Zr", 0.0397, 0.3868, 0.9385], ["O", 0.0993, 0.2919, 0.903], ["O", 0.8702, 0.8923, 0.7276], ["O", 0.9792, 0.9703, 0.9626], ["O", 0.3915, 0.4394, 0.9101], ["O", 0.8449, 0.6684, 0.6376], ["O", 0.6142, 0.4679, 0.6949], ["O", 0.4978, 0.9933, 0.6371], ["O", 0.7998, 0.9064, 0.9025], ["O", 0.9301, 0.4508, 0.8563], ["O", 0.3526, 0.1652, 0.6376], ["Zr", 0.9517, 0.2819, 0.8688], ["O", 0.086, 0.1279, 0.6943], ["O", 0.7545, 0.0191, 0.6862], ["O", 0.9457, 0.8235, 0.8134], ["O", 0.865, 0.2829, 0.9095], ["O", 0.0902, 0.8388, 0.7515], ["O", 0.8611, 0.1489, 0.7475], ["O", 0.148, 0.5797, 0.9152], ["O", 0.5998, 0.2316, 0.8481], ["Zr", 0.6377, 0.2865, 0.806], ["O", 0.6814, 0.2926, 0.759], ["O", 0.0916, 0.0661, 0.8706], ["O", 0.3422, 0.1787, 0.9635], ["O", 0.0146, 0.3265, 0.6902], ["O", 0.1829, 0.8277, 0.964], ["O", 0.5295, 0.0133, 0.9637], ["O", 0.5666, 0.0646, 0.7981], ["O", 0.6324, 0.7694, 0.8439], ["O", 0.1434, 0.3304, 0.6383], ["O", 0.586, 0.8851, 0.742], ["Nb", 0.2441, 0.2788, 0.8829], ["O", 0.495, 0.4908, 0.965], ["O", 0.8287, 0.6597, 0.9658], ["Zr", 0.488, 0.6461, 0.9376], ["Zr", 0.1435, 0.3085, 0.7226], ["O", 0.0592, 0.7691, 0.8559], ["O", 0.0145, 0.526, 0.6384], ["O", 0.2951, 0.4642, 0.6991], ["O", 0.0827, 0.6172, 0.8077], ["Nb", 0.524, 0.3459, 0.6634], ["Nb", 0.1138, 0.9645, 0.8408], ["O", 0.4424, 0.1792, 0.6881], ["O", 0.3358, 0.1813, 0.8986], ["O", 0.5102, 0.7241, 0.8953]]}, "definitions": "The barrier for holes is the channel's valence edge less the insulator's, and that for electrons is the insulator's conduction edge less the channel's. By our own rule, the glass's valence edge passes over one filled level for every 20 anions, which in oxides usually puts it 0.2 to 0.7 eV under the highest, and with nitrogen can put it further. Its conduction edge passes over up to as many empty levels that are spread over fewer than ten atoms.", "run_times": ["r²SCAN and HSE06 on the channel's crystal (8 atoms): 8 s on 16 vCPUs (Intel Xeon).", "melt, quench and vibrations of the glass with PET-MAD, 6 runs (96 atoms): 1,374 to 2,342 s each on 4 vCPUs (AMD EPYC).", "r²SCAN relaxation of the glass in the DFT code, 6 runs (96 atoms): 196 to 757 s each on 16 vCPUs (Intel Xeon).", "levels of the glass in the DFT code, once with HSE06 and twice with dielectric-dependent PBE0, 6 runs (96 atoms): 239 to 352 s each on 16 vCPUs (AMD EPYC, Intel Xeon).", "melt and quench of the insulator on the channel with PET-MAD, 10 runs (276 atoms): 1,049 to 2,522 s each on 16 vCPUs (AMD EPYC, Intel Xeon).", "r²SCAN relaxation of the stack in the DFT code, 10 runs (372 atoms): 208 to 604 s each on 16 vCPUs (Intel Xeon)."]}